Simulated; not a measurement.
{"film": "hydrogenated amorphous carbon (a-C:H) with 36% H", "gas": "HCl", "method": "Plane-wave PAW DFT in VASP 6.6.1, at Γ, in fixed periodic cells with one neutral molecule or atom of the gas. The learned potential PET-MAD-S 1.6, with D3, proposed the sites and paths, and chose the optimiser's steps. Any structure here was then relaxed on r²SCAN+rVV10's own forces, with a cutoff of 400 eV and VASP's standard PAW datasets for most non-metals. Those settings also gave the vibrations, and leave multiple bonds such as N₂'s about 1% too long. Energies are single points at those structures, with more accurate datasets and a cutoff of 600 eV, in r²SCAN+rVV10, rev-vdW-DF2, PBE0-D3(BJ) and r²SCAN. The last lacks long-range dispersion, and any of them may prefer another site or path than the first's. Spin is assumed to be absent. Energies have no zero-point or thermal term, unless they say so.", "cells": "The film is modelled by 5 periodic cells, with no surface, which were chosen from 12 for a low energy and a wide gap. Each was built from chosen groups, with no dangling bond, by Wooten, Winer and Weaire's bond switching on our own rough springs, at a chosen 1.75 g/cm³, so its chemistry is assumed, and a deposited film has more defects. The learned potential PET-MAD-S 1.6 then relaxed each, with or without a brief anneal, and kept whichever of 20 or more local disturbances lowered it, and r²SCAN+rVV10 relaxed it to zero stress. This case tried 5 of them, with their atoms relaxed again in VASP.", "check_against_measurements": "This case has no verdict of its own. r²SCAN+rVV10's medians, with zero-point energy, were compared with measurements by marks that were set beforehand. Plain, melt-quenched amorphous SiO₂ passes, against silica glass. For He, Ne, H₂, O₂, Ar and N₂ the barriers to diffusion are off by 0.11 eV (14%) on average, and the permeabilities, at 200 to 1,000 °C, by a factor of 5. With Kr too, the permeabilities' activation energies are off by 0.16 eV (19%). Ar's barriers are too high, and O₂'s and N₂'s too low. SiO₂ of ordinary density that was built by bond switching is too open: its permeabilities are about 30 times too high, and their activation energies just miss their mark of 25%. A looser set of four barriers to diffusion, whose real films may differ from these cells, is off by 44%, and misses its mark of 35%. He's in amorphous ZrSiO₄ is within 1%, and water's is too low by under 10% in SiO₂ and by about a quarter in porous SiCOH, but H₂'s in hydrogenated carbon is six times too high. Against membranes that probably have pores or defects, with no mark, the activation energies of He and H₂ in SiC:H are six to eight times too high, and in the most methylated SiCOH, He's is about 20% too high and CO₂'s a third of the measured one. So a deposited film may pass a gas far more easily than these cells do.", "known_errors": "These are of the barrier to permeation in r²SCAN+rVV10, with percentages of the values' mean size. A case's cells scatter by 0.42 eV (37%) on average, as a standard deviation, so a median of five is itself rough. In cells of 22 films, nearly all of light elements, eight k-points or single points in a second code (our DFT code) each moved it by under 0.01 eV (under 1%) on average. Relaxing at the final settings moved it by 0.02 eV (1%), mostly through one cell that fell by a fifth. In the learned potential, eight copies of the cell with one molecule lowered it by 0.04 eV (3%) on average, and by up to 0.12 eV, in the 20 that converged. A harder search from another seed gave the same value, to 0.03 eV, in 24 of 28 cells, a lower one in two, a higher one in one, and no path in one. ", "film_alone": {"atoms_in_a_cell": {"C": 96, "H": 54}, "density_g_per_cm3": 1.79, "median_gap_at_Γ_eV": {"r²SCAN+rVV10": 2.04, "rev-vdW-DF2": 1.89, "PBE0-D3(BJ)": 3.52, "r²SCAN": 2.05}}, "definitions": "A cell's path is the lowest that was found on which the gas can go on without end, in any one direction, through the periodic film. A window is a narrow place between two voids, and a top is a maximum of the energy along a path. The barrier to permeation is the highest top's energy minus the free gas's, and is negative where the whole path lies below that. The barrier to diffusion is that top's energy minus the cell's lowest site's, for a gas that has come to equilibrium among the sites. The gas has to stay whole, with no new covalent bond, though it may bind to a metal's ion, and H₂O, NH₃, HF and H₂ to any cation. Nothing here includes pinholes, cracks, grain boundaries, pores wider than a cell or transport after a reaction, any of which can carry far more in a real film. The potential searched the windows, dropping any hop in which the gas reacts, and it alone shows that a path joins up. DFT converged those of its tops that could be the highest, and their rivals, and then relaxed to both sides of the highest. A ring is a loop of the film's bonds at that top. The gas is followed in straight lines from the top to the minima on both sides, and may cross the smallest ring well before or after the top, which counts only if that ring is still whole. A larger ring is also named if one was found around the gas at the top. A top's lowest vibration is taken for the one along the path, and is left out. The gas's vibrations are harmonic, with the film held. One whose force constant is negative or under 0.05 eV/Å² is listed as soft, and is raised to that wherever it's used. The film's strain energy is that of its atoms as they stand, with the gas taken away, minus the relaxed film's. Two of the film's atoms count as bonded up to 0.33 Å beyond their covalent radii's sum, but not a metal to a metal, Si or Ge, nor two cations that only share an edge. A bond is listed as broken or made only if their distance also changes by more than 0.5 Å.", "cells_with_a_value": 5, "doubts": ["Some of these results are doubtful; see the notes after them."], "median_barrier_to_permeation_eV": {"r²SCAN+rVV10": 2.2, "rev-vdW-DF2": 2.22, "PBE0-D3(BJ)": 2.15, "r²SCAN": 2.52}, "methods_with_dispersion_agree_on_that": {"on_the_sign": true, "spread_eV": 0.07, "as_a_percent_of_r²SCAN+rVV10's": 3}, "median_barrier_to_diffusion_eV": {"r²SCAN+rVV10": 2.46, "rev-vdW-DF2": 2.48, "PBE0-D3(BJ)": 2.34, "r²SCAN": 2.47}, "r²SCAN+rVV10's_medians_with_the_gas's_zero-point_energy_eV": {"permeation": 2.27, "diffusion": 2.49}, "rough_permeability": {"about": "By transition-state theory at each cell's highest top alone: (kT/h) × (q_top/q_gas) × exp(−E/kT) × L²/(3V) ÷ RT. E is the barrier to permeation with no zero-point energy, L the path's repeat and V the cell's volume. q_top is the partition function of the gas's vibrations there, less the lowest, and q_gas the free ideal gas's in a unit volume, both from the bottoms of their wells. Every method takes r²SCAN+rVV10's vibrations. For a dilute gas, the flux through a film is this times the difference in pressure, divided by the thickness. It leaves out other paths and tops, tunnelling, the film's own motion and any change in the film on heating. It's therefore uncertain by a power of ten at best, and by many where the barrier is high, the film is cold or the cells differ. At 25 °C the median cell's lowest site would be half full at about 1e4 Pa, above which the gas isn't dilute and this may not hold.", "median_log10_of_mol_per_m_s_Pa": {"25 °C": {"r²SCAN+rVV10": -53.4, "rev-vdW-DF2": -53.7, "PBE0-D3(BJ)": -52.5, "r²SCAN": -58.9}, "200 °C": {"r²SCAN+rVV10": -39.3, "rev-vdW-DF2": -39.5, "PBE0-D3(BJ)": -38.7, "r²SCAN": -42.8}, "400 °C": {"r²SCAN+rVV10": -32.1, "rev-vdW-DF2": -32.2, "PBE0-D3(BJ)": -31.7, "r²SCAN": -34.5}}, "r²SCAN+rVV10's_in_each_cell": {"25 °C": [-58.2, -44.6, -75.6, -53.4, -47.5], "200 °C": [-42.5, -33.9, -53.5, -39.3, -35.7], "400 °C": [-34.5, -28.4, -42.3, -32.1, -29.6]}}, "by_cell": {"cell 1": {"search": "The potential tried 72 windows and relaxed 49 hops among 29 sites, in 32,412 force calls. The path repeats after 10.3 Å. DFT was run at 1 of its 6 tops, and at 2 of rival paths.", "highest_top": {"energy_above_the_free_gas_eV": {"r²SCAN+rVV10": 2.46, "rev-vdW-DF2": 2.46, "PBE0-D3(BJ)": 2.4, "r²SCAN": 2.79}, "r²SCAN+rVV10": {"it_is": "a converged saddle", "zero-point_energy_above_the_free_gas's_eV": 0.07, "gas's_wavenumbers_per_cm": [260, 290, 490, 640, 2400], "gas's_bonds_Å": [1.312], "nearest_contacts_Å": "H···C 1.92, H···C 1.96, Cl···H 2.12, Cl···H 2.15, Cl···H 2.26, H···C 2.34", "gas's_Bader_charge": -0.05, "from_its_centre_to_the_untouched_film's_nearest_atom_Å": 1.51, "film's_largest_move_Å": "H 0.75", "film's_strain_energy_eV": 1.21, "film's_bonds_changed": "none", "gas's_atoms_from_its_centre_Å": "Cl -0.01 0.01 0.03; H 0.42 -0.38 -1.14", "film's_atoms_within_4_Å_of_that_centre": "H -0.86 1.93 0.36; H 0.19 1.44 1.62; H 1.13 -1.72 0.95; H -1.82 -0.28 1.53; H -2.11 -0.20 -1.43; C 2.07 -1.21 0.88; C -1.59 0.50 -2.07; C -0.42 0.04 -2.81; H 0.77 2.75 -0.71; C 0.39 1.28 2.67; C -1.79 2.44 0.57; C -2.05 0.45 2.31; H -0.55 -1.89 2.44; C 2.79 -1.43 -0.21; C 0.22 -1.17 -2.92; C -1.83 1.83 -1.96; C 0.92 -2.82 -1.36; C -0.04 -2.42 -2.21; C 2.48 -0.49 2.13; C 1.85 0.81 2.80; C -0.85 0.63 3.34; C -2.48 1.79 1.75; H -2.88 -2.07 -0.55; C 2.36 -2.34 -1.38; C 0.37 1.04 -3.48; C -2.59 2.47 -0.78; H 0.96 -3.34 1.47; H 2.44 1.66 2.41; H 0.74 -3.69 -0.75; H 0.44 2.30 3.06; H 3.77 -0.98 -0.28; C 0.75 3.85 -0.75"}}, "barrier_to_diffusion_eV": {"r²SCAN+rVV10": 2.79, "rev-vdW-DF2": 2.7, "PBE0-D3(BJ)": 2.69, "r²SCAN": 2.79}, "the_step_across_that_top_in_r²SCAN+rVV10": {"gas's_move_Å": 5.0, "film's_largest_move_Å": 1.1, "smallest_ring_found_that_the_gas_passes_through": "C₁₇", "top_above_the_minima_on_its_two_sides,_at_the_relaxations'_settings_eV": [2.1, 1.39]}}, "cell 2": {"search": "The potential tried 73 windows and relaxed 46 hops among 24 sites, in 38,074 force calls. The path repeats after 10.4 Å. DFT was run at 1 of its 3 tops, and at 5 of rival paths.", "highest_top": {"energy_above_the_free_gas_eV": {"r²SCAN+rVV10": 1.67, "rev-vdW-DF2": 1.79, "PBE0-D3(BJ)": 1.59, "r²SCAN": 1.96}, "r²SCAN+rVV10": {"it_is": "a converged saddle", "zero-point_energy_above_the_free_gas's_eV": 0.06, "gas's_wavenumbers_per_cm": [130, 320, 500, 680, 2330], "gas's_bonds_Å": [1.317], "nearest_contacts_Å": "H···C 1.62, H···C 1.70, Cl···H 2.02, H···H 2.10, H···H 2.14, H···H 2.27", "gas's_Bader_charge": -0.12, "from_its_centre_to_the_untouched_film's_nearest_atom_Å": 1.65, "film's_largest_move_Å": "H 0.82", "film's_strain_energy_eV": 0.89, "film's_bonds_changed": "none", "gas's_atoms_from_its_centre_Å": "Cl 0.02 -0.03 -0.02; H -0.70 0.93 0.53", "film's_atoms_within_4_Å_of_that_centre": "H 0.89 -1.72 -0.68; H 0.53 -0.92 -2.24; H 2.34 -0.51 0.80; H -1.46 0.50 -2.05; H 0.58 1.01 2.41; C 0.89 -1.82 -1.75; C -0.70 2.34 1.33; C -1.84 1.64 1.58; C 0.63 2.06 2.08; H 1.82 2.38 0.25; H -1.75 0.87 2.35; H -0.68 3.07 0.52; C -2.14 -1.58 -1.79; C -2.33 -0.12 -2.30; C 1.97 2.28 1.33; H 2.61 1.40 1.47; H -2.33 2.16 -1.01; C 2.99 -1.36 1.04; H 2.47 -0.01 -2.41; H 2.37 -2.06 1.62; C -3.01 -1.84 -0.83; C 0.07 -3.00 -2.14; C -3.21 1.65 0.92; C -3.25 1.71 -0.64; H 1.31 3.18 -1.62; C 2.27 -2.14 -2.20; C -3.55 0.42 -1.44; H 0.04 -3.68 -1.27; C -1.42 -2.70 -2.51"}}, "barrier_to_diffusion_eV": {"r²SCAN+rVV10": 2.3, "rev-vdW-DF2": 2.38, "PBE0-D3(BJ)": 2.16, "r²SCAN": 2.27}, "the_step_across_that_top_in_r²SCAN+rVV10": {"gas's_move_Å": 4.6, "film's_largest_move_Å": 0.5, "smallest_ring_found_that_the_gas_passes_through": "C₂₄", "top_above_the_minima_on_its_two_sides,_at_the_relaxations'_settings_eV": [2.1, 1.5]}}, "cell 3": {"search": "The potential tried 71 windows and relaxed 8 hops among 16 sites, in 13,981 force calls. The path repeats after 10.3 Å. DFT was run at 1 of its 3 tops, and at 2 of rival paths.", "highest_top": {"energy_above_the_free_gas_eV": {"r²SCAN+rVV10": 3.49, "rev-vdW-DF2": 3.55, "PBE0-D3(BJ)": 3.4, "r²SCAN": 3.8}, "r²SCAN+rVV10": {"it_is": "a converged saddle", "zero-point_energy_above_the_free_gas's_eV": 0.07, "gas's_wavenumbers_per_cm": [240, 370, 520, 900, 1980], "gas's_bonds_Å": [1.348], "nearest_contacts_Å": "H···C 1.45, Cl···H 1.82, H···C 1.88, Cl···H 2.09, H···C 2.12, Cl···H 2.18", "gas's_Bader_charge": -0.13, "from_its_centre_to_the_untouched_film's_nearest_atom_Å": 1.48, "film's_largest_move_Å": "H 0.89", "film's_strain_energy_eV": 1.13, "film's_bonds_changed": "none", "gas's_atoms_from_its_centre_Å": "Cl -0.02 -0.02 0.02; H 0.53 0.87 -0.83", "film's_atoms_within_4_Å_of_that_centre": "H -0.38 -1.74 0.50; H -0.58 1.47 1.37; H 0.33 -0.64 2.08; H 1.86 -1.29 -0.32; H -0.08 -1.72 -1.93; C 0.21 2.09 -1.53; C 0.28 -2.57 0.53; C -0.79 2.38 0.86; C -0.62 2.60 -0.45; C 1.42 -2.27 -0.46; H -1.81 0.59 -1.95; C 0.07 1.28 -2.61; H -0.91 -0.65 -2.83; C -1.13 0.42 -2.79; C 0.89 -1.38 2.64; C 0.67 -2.49 -1.77; H -0.87 0.78 2.92; H -1.57 -2.15 1.97; C 0.48 -2.75 2.00; H -1.66 -3.17 -0.28; H 2.92 -1.18 1.85; C -0.68 -3.63 -0.07; H 2.21 2.73 -1.15; C 2.33 -0.98 2.75; H 2.36 0.09 2.90; H 2.22 -2.99 -0.44; C 1.33 3.08 -1.70; H 2.08 0.88 -3.01; H 1.32 -2.58 -2.65; C -0.97 -2.85 2.56"}}, "barrier_to_diffusion_eV": {"r²SCAN+rVV10": 3.98, "rev-vdW-DF2": 4.01, "PBE0-D3(BJ)": 3.84, "r²SCAN": 3.99}, "the_step_across_that_top_in_r²SCAN+rVV10": {"gas's_move_Å": 10.2, "film's_largest_move_Å": 0.0, "smallest_ring_found_that_the_gas_passes_through": "C₂₆", "larger_ring_found_around_the_gas_at_the_top": "C₂₇", "top_above_the_minima_on_its_two_sides,_at_the_relaxations'_settings_eV": [3.97, 3.98]}}, "cell 4": {"search": "The potential tried 71 windows and relaxed 48 hops among 33 sites, in 31,561 force calls. The path repeats after 14.4 Å. DFT was run at 3 of its 8 tops, and at 1 of rival paths.", "highest_top": {"energy_above_the_free_gas_eV": {"r²SCAN+rVV10": 2.2, "rev-vdW-DF2": 2.22, "PBE0-D3(BJ)": 2.15, "r²SCAN": 2.52}, "r²SCAN+rVV10": {"it_is": "a converged saddle", "zero-point_energy_above_the_free_gas's_eV": 0.08, "gas's_wavenumbers_per_cm": [190, 270, 400, 510, 2810], "gas's_bonds_Å": [1.285], "nearest_contacts_Å": "H···H 1.94, H···H 2.13, H···H 2.20, Cl···H 2.28, H···C 2.39, H···C 2.45", "gas's_Bader_charge": -0.01, "from_its_centre_to_the_untouched_film's_nearest_atom_Å": 1.47, "film's_largest_move_Å": "H 0.93", "film's_strain_energy_eV": 1.1, "film's_bonds_changed": "none", "gas's_atoms_from_its_centre_Å": "Cl 0.01 0.00 -0.03; H -0.22 0.04 1.23", "film's_atoms_within_4_Å_of_that_centre": "H 0.96 1.79 0.96; H -1.23 -1.91 0.06; H -1.85 1.03 0.92; H 1.04 1.94 -1.18; C -1.18 -2.14 1.11; C 0.54 -0.82 -2.58; H -2.05 -0.23 -1.92; C 1.10 -1.82 -1.89; C 1.92 1.62 1.40; C 1.85 1.44 -1.71; H 2.04 -1.63 -1.38; C 2.87 0.84 -0.78; C -2.01 2.07 1.16; C 1.37 0.47 -2.81; C -1.91 -1.52 2.06; C 2.94 1.19 0.63; H -0.18 3.08 1.18; H -0.31 1.30 3.03; H -2.62 -0.71 1.92; H -0.34 -3.15 -1.08; C -0.33 -3.15 1.71; C -0.69 -1.00 -3.40; C -1.02 2.94 1.87; C 0.55 -3.19 -1.71; C -2.07 -0.47 -2.99; H -3.54 -1.01 -0.65; H 0.82 1.06 -3.55; H 2.07 -0.27 3.19; H 2.38 2.24 -2.27; C -0.38 2.39 3.18"}}, "barrier_to_diffusion_eV": {"r²SCAN+rVV10": 2.05, "rev-vdW-DF2": 1.97, "PBE0-D3(BJ)": 1.98, "r²SCAN": 2.05}, "the_step_across_that_top_in_r²SCAN+rVV10": {"gas's_move_Å": 6.5, "film's_largest_move_Å": 0.3, "smallest_ring_found_that_the_gas_passes_through": "C₂₁", "larger_ring_found_around_the_gas_at_the_top": "C₂₅", "top_above_the_minima_on_its_two_sides,_at_the_relaxations'_settings_eV": [1.57, 2.06]}}, "cell 5": {"search": "The potential tried 71 windows and relaxed 30 hops among 34 sites, in 19,375 force calls. The path repeats after 10.6 Å. DFT was run at 2 of its 5 tops, and at 2 of rival paths.", "highest_top": {"energy_above_the_free_gas_eV": {"r²SCAN+rVV10": 1.84, "rev-vdW-DF2": 1.88, "PBE0-D3(BJ)": 1.77, "r²SCAN": 2.16}, "r²SCAN+rVV10": {"it_is": "a converged saddle", "zero-point_energy_above_the_free_gas's_eV": 0.07, "gas's_wavenumbers_per_cm": [150, 320, 450, 560, 2620], "gas's_bonds_Å": [1.297], "nearest_contacts_Å": "H···H 2.07, Cl···H 2.11, H···C 2.12, H···C 2.23, Cl···H 2.29, H···H 2.38", "gas's_Bader_charge": -0.04, "from_its_centre_to_the_untouched_film's_nearest_atom_Å": 1.69, "film's_largest_move_Å": "H 0.44", "film's_strain_energy_eV": 0.63, "film's_bonds_changed": "none", "gas's_atoms_from_its_centre_Å": "Cl 0.02 0.03 0.00; H -0.55 -1.13 -0.06", "film's_atoms_within_4_Å_of_that_centre": "H -1.06 0.34 -1.78; H 0.40 2.13 0.82; H -0.06 1.73 -1.84; C 0.50 -1.03 2.34; H 0.70 -1.71 -1.99; C -0.58 1.01 -2.47; C 0.89 -2.10 1.58; H -1.35 2.27 0.87; C -0.43 2.49 1.44; C 1.46 0.02 2.64; C -0.89 -0.86 2.78; C 0.11 -1.28 -2.79; H -0.40 -2.99 -0.96; H 3.11 -0.63 0.05; C -0.24 -2.95 1.19; C 0.51 0.10 -3.22; C -0.81 -3.23 0.01; C -0.40 1.85 2.86; C -1.27 0.55 3.28; C 2.10 0.61 -2.85; C 1.04 1.38 3.18; C 3.29 -1.54 -0.52; C 2.29 -2.58 1.61; H -2.30 0.72 3.00; C 2.77 -0.32 2.67; C -1.00 -1.97 -3.18; H 1.26 -3.66 -0.54; C -1.62 -2.01 2.98; H 1.77 2.12 2.83; C -1.77 1.63 -3.17"}}, "barrier_to_diffusion_eV": {"r²SCAN+rVV10": 2.46, "rev-vdW-DF2": 2.48, "PBE0-D3(BJ)": 2.34, "r²SCAN": 2.47}, "the_step_across_that_top_in_r²SCAN+rVV10": {"gas's_move_Å": 5.4, "film's_largest_move_Å": 0.5, "smallest_ring_found_that_the_gas_passes_through": "C₂₅", "top_above_the_minima_on_its_two_sides,_at_the_relaxations'_settings_eV": [1.57, 2.48]}}}, "notes_on_the_results": {"doubts": ["The gas broke up or bonded to the film in 62 of the learned potential's 992 relaxations to a site, and in r²SCAN+rVV10's runs at 2 of 31 sites and tops. Those runs are left out. Many starts force it into tight places, so that share isn't a likelihood. Such a reaction could hold it more tightly, or carry it through in another form. A path also has to go round any hop in which it reacts, which can make the barrier far higher.", "The search in cell 2 stopped at its limit, so a lower path is more likely to have been missed there."]}, "run_times": ["r²SCAN+rVV10 relaxation and vibrations of the free gas, in VASP (2 atoms): 303 s on 16 vCPUs (Intel Xeon).", "single points in r²SCAN+rVV10, then rev-vdW-DF2, then r²SCAN, then PBE0-D3(BJ), in VASP, 16 runs (2 to 152 atoms): 176 to 1,266 s each on 16 vCPUs (AMD EPYC, Intel Xeon).", "r²SCAN+rVV10 relaxation of the film alone, in VASP, 9 runs (150 atoms): 154 to 432 s each on 16 vCPUs (AMD EPYC, Intel Xeon).", "the search for sites and paths with the learned potential PET-MAD-S 1.6, 5 runs (152 atoms): 4,159 to 10,521 s each on 16 vCPUs (AMD EPYC, Intel Xeon).", "r²SCAN+rVV10 relaxation of the gas at a site, in VASP, 11 runs (152 atoms): 117 to 449 s each on 16 vCPUs (AMD EPYC, Intel Xeon).", "r²SCAN+rVV10 search for the saddle at a top, in VASP, 20 runs (152 atoms): 263 to 1,959 s each on 16 vCPUs (AMD EPYC, Intel Xeon).", "r²SCAN+rVV10 relaxations from both sides of the highest top, in VASP, 5 runs (152 atoms): 1,195 to 2,654 s each on 16 vCPUs (AMD EPYC, Intel Xeon).", "single points in r²SCAN+rVV10, in VASP, 10 runs (150 atoms): 146 to 385 s each on 16 vCPUs (AMD EPYC, Intel Xeon).", "r²SCAN+rVV10 vibrations of the gas in the held film, in VASP, 10 runs (152 atoms): 470 to 847 s each on 16 vCPUs (AMD EPYC, Intel Xeon)."]}